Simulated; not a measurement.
{"formula": "TmB2C2", "space_group": "P4/mbm", "property": "Bader charges", "method": {"name": "r²SCAN, with Bader's analysis of the density", "program": "our DFT code", "known_error": "In our tests on ten compounds of lanthanides with 4f in the core, our DFT code's charge on the lanthanide was 0.03 to 0.08 e higher than VASP's, and no other element's differed by more."}, "notes": ["A Bader charge is not an oxidation state: in a salt it's usually smaller, and in an alloy it also counts how the atoms share the space.", "Our own script averages the atoms' charges, and gives any maximum of the density on a bond between two like atoms of a non-metal or metalloid to those atoms.", "Electrons between the atoms, as in an electride, count as an atom's unless the density has a maximum there.", "The remaining notes are on the crystal's structure and ground state.", "Tm is calculated as trivalent, with its 4f electrons held in the core, so their moment and levels are left out. Its PAW file is pslibrary's, regenerated with an added f projector that was set by agreement with VASP."], "values": {"mean_charges_e": {"Tm": 1.83, "B": 1.74, "C": -2.65}, "mean_basin_volumes_Å3": {"Tm": 13.2, "B": 3.5, "C": 14.4}}, "structure": {"cell": {"a": 5.309, "c": 3.472}, "sites": [["Tm", "2a", 0, 0, 0], ["B", "4h", 0.1359, 0.6359, 0.5], ["C", "4h", 0.3373, 0.8373, 0.5]], "relaxed_in": "r²SCAN", "starting_structure": "a measured one from the Crystallography Open Database"}, "ground_state": {"method": "r²SCAN", "program": "our DFT code", "energy_above_hull_meV_per_atom": 0, "magnetic_order_without_4f_moments": "none"}, "run_times": {"this_property": ["Our DFT code, r²SCAN single point with Bader charges (10 atoms, 882 k-points): 20 s on 4 vCPUs (AMD EPYC)."]}}